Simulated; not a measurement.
{"formula": "MgScNpO6", "space_group": "P-31c", "property": "spin–orbit splittings at the band edges", "method": {"name": "r²SCAN with spin–orbit coupling", "program": "dft", "known_error": "In our tests on 11 semiconductors with no atom heavier than tellurium, r²SCAN's split-off energies were typically 5% under the measured ones (in Carrier and Wei, arXiv:cond-mat/0403409), while its gaps are usually too narrow, and its spin splittings have had only one test against measurement (Sakano et al., arXiv:1205.3005)."}, "notes": ["The bands, and so the gap, were made self-consistent with spin–orbit coupling, with no atom moved.", "The crystal has an inversion, which with time reversal keeps every level twofold, so no band's spins are split.", "The remaining notes are on the crystal's structure and ground state.", "Where empty 5f levels set the gap, that in r²SCAN can be far narrower than a hybrid functional's, and we haven't tested it against measurement.", "With spin–orbit coupling a gap in r²SCAN is usually too narrow, so it needn't be nearer the real one than the gap without."], "values": {"r²SCAN_gap_without_the_coupling_eV": 1.17, "r²SCAN_gap_with_the_coupling_eV": 0.95, "valence_top_at": "Γ", "conduction_bottom_at": "Γ", "valence_spin_splitting_meV": 0, "valence_spin_splitting_coefficient_α_eV_Å": 0, "conduction_spin_splitting_meV": 0, "conduction_spin_splitting_coefficient_α_eV_Å": 0}, "structure": {"cell": {"a": 5.262, "c": 9.084}, "sites": [["Mg", "2c", "1/3", "2/3", 0.25], ["Sc", "2b", 0, 0, 0], ["Np", "2d", "2/3", "1/3", 0.25], ["O", "12i", 0.0099, 0.3432, 0.6319]], "relaxed_in": "r²SCAN", "starting_structure": "a calculated one from the Alexandria database"}, "ground_state": {"method": "r²SCAN", "program": "dft", "energy_above_hull_meV_per_atom": 100, "magnetic_order": "none"}, "notes_on_the_results": {"notes": ["Without the coupling, neither edge is a threefold level that lies clear of the other bands, so no split-off energy is given."]}, "run_times": {"this_property": ["r²SCAN+SOC single point with band energies (18 atoms, 48 k-points, with a search for the band edges over many further k-points): 2.1 min on 16 vCPUs (Intel Xeon)."]}}